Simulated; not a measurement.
{"formula": "Y2FePdC", "space_group": "P4/mmm", "property": "magnetocrystalline anisotropy and orbital moments", "method": {"name": "r²SCAN with spin–orbit coupling, in the projected form, by second variation, summed by tetrahedra", "program": "dft", "known_error": "On 20 ferromagnetic metals in our tests, given their measured structures and orders, it had the measured easy direction for 16 and the anisotropy constant within a factor of two for 10, but another order can reverse its sign. r²SCAN has no unique form for spins that can tilt. On 60 random magnets with small cells, in the DFT code but with smearing, older PAW data and coarser k-meshes, the spin–orbit part in its multicollinear form, which we trust less, differed from the projected form's by a median of 21%, and had the other sign for 6. In the projected form, second variation came within 10% of self-consistent runs for 56 of the 58 of those that had both."}, "notes": ["In the calculated order, spins are opposed in all of the Fe–Fe pairs at 3.69 Å and in none at 4.96 Å. The real crystal's pattern can be another.", "The anisotropy is for 0 K, and includes the dipolar energy. We haven't tested the orbital moments against measurements.", "The remaining notes are on the crystal's structure and ground state.", "r²SCAN puts the magnetic metals Cr, Fe and Co too low in energy beside many of their compounds, so one that has been made can seem unstable, most of all where that element is among its competing phases.", "r²SCAN can give a metal moments that are too large, or that the real one lacks, and can choose the wrong order."], "structure": {"cell": {"a": 4.959, "c": 3.69}, "sites": [["Y", "2e", 0, 0.5, 0.5], ["Fe", "1a", 0, 0, 0], ["Pd", "1c", 0.5, 0.5, 0], ["C", "1b", 0, 0, 0.5]], "relaxed_in": "r²SCAN", "starting_structure": "a calculated one from the Alexandria database"}, "values": {"anisotropy_constant_MJ_per_m3": -0.21, "anisotropy_energy_meV_per_magnetic_atom": -0.12, "easy_plane_at_right_angles_to": "c", "direction_is_clear_of_the_k_point_error": true, "orbital_moments_μB": {"spins along c": {"Fe": 0.048, "Pd": 0.009}, "spins along a": {"Fe": 0.025, "Pd": 0.007}}}, "ground_state": {"method": "r²SCAN", "program": "dft", "energy_above_hull_meV_per_atom": 40, "magnetic_order": "antiferromagnetic"}, "notes_on_the_results": {"notes": ["Spin–orbit coupling is added to the collinear state by second variation. In r²SCAN the spin moments within atomic spheres are Fe ±1.98, Pd ±0.03 μB.", "The spins lie in the plane at right angles to c. Along c they cost 0.119 meV per magnetic atom more, so K = −0.211 MJ/m³, to within about 0.023 from the k-points and how they are summed.", "In meV per magnetic atom, the energy along a less that along c is made of −0.132 from spin–orbit coupling in second variation with smearing, +0.026 from removing the smearing and −0.014 from the dipolar fields between the atoms (without a sample's shape). Half the change in each element's spin–orbit energy is Y +0.002, Fe +0.067, Pd −0.203, C +0.000. That splits what two elements cause together equally between them, and would add up to the first part if second order were exact.", "Orbital moments are means over a site's atoms, projected on orthogonalised (Löwdin) atomic orbitals, in second variation, and positive where parallel to the atom's spin.", "The dipolar part is summed over the spin density of the run without spin–orbit coupling. It leaves out each atom's field on itself, taking an atom to be all the points that lie nearest to it. With touching spheres as the atoms, it would be −0.023 meV per magnetic atom, in place of −0.014.", "In its projected form, r²SCAN sees the spin density only along the direction that is being tested, so a tilt of the spins away from that direction has no exchange field.", "The finest k-mesh has 1,728 points. The directions' energies are summed on it by tetrahedra, which have no smearing but converge more slowly with the k-mesh. The density, the spin and orbital moments and the elements' shares have a Gaussian smearing of 0.1 eV. The PAW data and the cutoff, of 561 eV, are the defaults of the DFT code."]}, "run_times": {"this_property": ["r²SCAN single point (10 atoms, 216 k-points, spin-polarised): 26 s on 4 vCPUs (Intel Xeon).", "NumPy and SciPy, dipolar sum over the spin density: 8 s on 4 vCPUs (Intel Xeon).", "r²SCAN single point with force-theorem magnetic anisotropy, continued from the converged state (10 atoms, 216 k-points, 1,728-point k-mesh for the non-self-consistent bands, spin-polarised): 2.9 min on 4 vCPUs (Intel Xeon).", "Together these used 14 vCPU-minutes."]}}